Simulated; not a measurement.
{"formula": "Ba3YMo2O9", "space_group": "C2/m", "property": "refractive index and optical absorption", "method": {"name": "r²SCAN+U by independent particles, moved to HSE06's gap, without excitons, local fields, phonons or spin–orbit coupling", "program": "dft", "known_error": "We have no test on magnets, and in our tests on 54 other crystals with direct gaps over 1.2 eV, it missed the refractive index measured below the gap by 3% on average."}, "notes": ["In a magnet one shift for all transitions is crude, and those within an ion's own shell, which colour many such crystals, are missing.", "The onsets share the error of HSE06's gap. In our one test on a magnet of a 4d or 5d metal HSE06's gap was about 2 eV wider than the measured one, and in 44 magnetic insulators of 3d metals it missed by 0.7 eV on average.", "The remaining notes are on the crystal's structure and ground state.", "A U works against bonds between atoms of Mo or W, and favours moments in their place. There are such bonds in this crystal, whose energy above the hull may therefore be much too high, unless the competing phases have them too.", "The gap in r²SCAN+U may be too narrow, but a U on Mo or W can also open a gap in a crystal that is really a metal.", "r²SCAN+U can choose the wrong magnetic order, or give one to a crystal that really has none.", "With a U, an order of the d orbitals can distort a crystal far more than it really does."], "caution": "Some of these results are doubtful; see the notes after them.", "structure": {"cell": {"a": 10.409, "b": 5.952, "c": 14.449, "beta": 90.11}, "sites": [["Ba", "4i", 0.0025, 0, 0.2527], ["Ba", "4i", 0.3323, 0, 0.5976], ["Ba", "4i", 0.3324, 0, 0.8993], ["Y", "2a", 0, 0, 0], ["Y", "2c", 0, 0, 0.5], ["Mo", "4i", 0.3335, 0, 0.3366], ["Mo", "4i", 0.3342, 0, 0.1614], ["O", "4i", 0.1711, 0, 0.4095], ["O", "4i", 0.175, 0, 0.0901], ["O", "4i", 0.4923, 0, 0.2425], ["O", "8j", 0.0861, 0.2633, 0.5904], ["O", "8j", 0.0901, 0.262, 0.9114], ["O", "8j", 0.2472, 0.2646, 0.7542]], "relaxed_in": "r²SCAN+U (U = 2.7 eV on Mo)", "starting_structure": "a guess, made by putting other elements into another crystal's structure, and relaxing or resizing it with learned potentials"}, "values": {"refractive_index_at_long_wavelengths": 2.32, "electronic_permittivity": 5.37, "refractive_index_at_589_nm": 2.28, "refractive_index_at_589_nm_by_polarisation": {"along b": 2.11, "nearly perpendicular to the bc plane": 2.19, "at 7° from c": 2.53}, "birefringence_at_long_wavelengths": 0.268, "birefringence_at_589_nm": 0.421, "abbe_number": null, "onset_of_direct_absorption_at_1_per_μm_eV": 1.62, "onset_above_band_gap_eV": 0.38, "onset_of_direct_absorption_at_10_per_μm_eV": 3.03, "direct_absorption_at_589_nm_per_μm": 6.5, "efficiency_of_an_ideal_solar_cell_0.5_μm_thick_by_direct_absorption_percent": 23.2}, "ground_state": {"method": "r²SCAN+U", "program": "dft", "energy_above_hull_meV_per_atom": 40, "magnetic_order": "antiferromagnetic"}, "notes_on_the_results": {"notes": ["Every transition is moved up by 0.24 eV, which makes the least direct gap 1.24 eV, as in HSE06. That is also its band gap.", "The transition across r²SCAN+U's least direct gap is forbidden or nearly so: its Kane energy 2|p|²/m is under 0.01 eV. The first transition at that point whose mean Kane energy is 1 eV or more lies 2.36 eV higher.", "Direct absorption that is under 1 per μm, but can still matter in a thick piece, begins at the least direct gap of 1.24 eV.", "Some polarisation reaches 1 per μm at 1.50 eV, and at 1.63 eV all of them do, a spread of 0.13 eV. The first polarisation lies nearly perpendicular to the ab plane and the last along b, 90° apart. In between, the strongest absorption falls back to 1.1 per μm, at 1.62 eV.", "Up to 8 eV, the mean ε₂, smoothed by 0.1 eV, has peaks of 1.7 at 1.9 eV, 3.1 at 3.1 eV, 3.3 at 3.9 eV and 3.2 at 5.2 eV.", "Light of 589 nm lies above the direct gap, so the index there is the real part of a complex one, which we haven't tested and which can change fast with the wavelength. The mean index doesn't rise from 656 nm to 486, where it is 2.41 and 2.40, so it has no Abbe number.", "Sunlight (AM1.5G) offers 38.1 mA/cm² above the band gap of 1.24 eV, of which a film 500 nm thick on a mirror, with no reflection at its front, absorbs 27.0. With only the radiative loss of a perfect absorber with that gap, a film's efficiency would be 23.2%.", "HSE06 can hold up moments and open a false gap in a compound of a 4d or 5d metal that is really a metal, as many ruthenates and molybdates are.", "The remaining notes are on the crystal's structure and ground state.", "The crystal's structure is within 0.1 Å of space group P-3m1.", "The crystal's relaxation began in space group P6_3/mmc with 30 atoms in the primitive cell, and didn't keep that symmetry."]}, "run_times": {"this_property": ["HSE06 single point with band energies, 2 runs (60 atoms, 6 k-points, bands at 4 k-points, spin-polarised): 2.0 to 3.5 min each on 32 vCPUs (Intel Xeon).", "PBEsol+U single point, 2 runs (60 atoms, 6 k-points, spin-polarised): 36 s each on 4 vCPUs (Intel Xeon).", "PBEsol+U search for the lowest filling of the orbitals (60 atoms, 6 k-points, spin-polarised, light settings): 2.7 min on 16 vCPUs (AMD EPYC).", "r²SCAN+U single point with independent-particle optics (60 atoms, 60 k-points, 30-point k-mesh for the optics, 553 bands, k·p interpolation between the k-points, spin-polarised): 3.4 min on 16 vCPUs (AMD EPYC).", "r²SCAN+U single point with independent-particle optics (60 atoms, 60 k-points, 1 k-point for the optics, 197 empty bands, spin-polarised): 10 min on 16 vCPUs (Intel Xeon).", "Together these used 7.3 vCPU-hours."]}}